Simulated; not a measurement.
{"formula": "Na5UO2(HSO4)(SO4)3·H2O", "space_group": "P-1", "property": "elastic stiffness", "method": {"name": "r²SCAN, from the stresses under strains of about 1% with the atoms relaxed, at 0 K", "program": "dft", "known_error": "In our tests of r²SCAN on semiconductors and insulators without moments, the bulk modulus was typically 6% from the measured one (167 crystals), and the shear modulus 4%, mostly too high (57)."}, "notes": ["The constants are the independent ones, in Voigt's notation, with x along a and y in the plane of a and b.", "The first three moduli are a polycrystal's, as Hill's means of Reuss's and Voigt's bounds, and they give the sound speeds and the Debye temperature. The hydrostatic bulk modulus is a single crystal's, in the limit of zero pressure. The minimum conductivity is Cahill's estimate of what vibrations alone would carry in the same solid fully disordered, at high temperature, and isn't the crystal's.", "An elastically stable crystal can still have unstable vibrations.", "The values leave out spin–orbit coupling.", "The remaining notes are on the crystal's structure and ground state.", "Where empty 5f levels set the gap, that in r²SCAN can be far narrower than a hybrid functional's, and we haven't tested it against measurement.", "With spin–orbit coupling a gap in r²SCAN is usually too narrow, so it needn't be nearer the real one than the gap without."], "caution": "The crystal's structure or ground state is in some doubt; see the notes after the results.", "values": {"bulk_modulus_GPa": 35.9, "shear_modulus_GPa": 18.5, "young_modulus_GPa": 47.4, "poisson_ratio": 0.28, "elastically_stable": true, "elastic_constants_GPa": {"C11": 50.1, "C12": 21.8, "C13": 24.9, "C22": 72.7, "C23": 22.2, "C33": 85.5, "C44": 16.1, "C55": 23.6, "C66": 14.1, "C14": 3.1, "C15": 2.1, "C16": 6.5, "C24": 7.8, "C25": 1.2, "C26": 5.7, "C34": 0.0, "C35": -10.7, "C36": 2.0, "C45": 2.9, "C46": -1.6, "C56": -0.7}, "density_g_per_cm3": 3.31, "hydrostatic_bulk_modulus_GPa": 33.3, "bulk_modulus_bounds_GPa": [33.3, 38.5], "shear_modulus_bounds_GPa": [17.0, 20.1], "universal_anisotropy_index": 1.1, "bulk_over_shear_modulus": 1.94, "young_moduli_along_x_y_z_GPa": [36.6, 57.4, 64.6], "linear_compressibilities_along_x_y_z_per_TPa": [15.4, 9.49, 5.2], "longitudinal_sound_speed_km_per_s": 4.28, "transverse_sound_speed_km_per_s": 2.37, "mean_sound_speed_km_per_s": 2.64, "debye_temperature_K": 339, "minimum_lattice_thermal_conductivity_W_per_m_K": 0.94}, "structure": {"cell": {"a": 5.285, "b": 11.469, "c": 13.516, "alpha": 102.32, "beta": 97.79, "gamma": 91.48}, "sites": [["Na", "1a", 0, 0, 0], ["Na", "1g", 0, 0.5, 0.5], ["Na", "2i", -0.0011, 0.5044, 0.7534], ["Na", "2i", 0.0509, 0.7877, 0.1776], ["Na", "2i", 0.4193, 0.029, 0.3867], ["Na", "2i", 0.4674, 0.6746, 0.4099], ["U", "2i", 0.4794, 0.2728, 0.0793], ["H", "2i", 0.0278, 0.9226, 0.7544], ["H", "2i", 0.1388, 0.1974, 0.2862], ["H", "2i", 0.0585, 0.8646, 0.5991], ["S", "2i", 0.0453, 0.1739, 0.5652], ["S", "2i", 0.4659, 0.3875, 0.3518], ["S", "2i", 0.4705, 0.6031, 0.1432], ["S", "2i", 0.4863, 0.0267, 0.8623], ["O", "2i", 0.0429, 0.3043, 0.5825], ["O", "2i", 0.0706, 0.1283, 0.3069], ["O", "2i", 0.0694, 0.8742, 0.359], ["O", "2i", 0.1378, 0.8788, 0.5372], ["O", "2i", 0.1674, 0.2349, 0.0083], ["O", "2i", 0.2048, 0.6953, 0.8537], ["O", "2i", 0.2059, 0.0212, 0.8589], ["O", "2i", 0.2526, 0.3766, 0.8302], ["O", "2i", 0.3016, 0.1331, 0.5505], ["O", "2i", 0.2857, 0.5547, 0.6515], ["O", "2i", 0.2916, 0.48, 0.3906], ["O", "2i", 0.3342, 0.6405, 0.2317], ["O", "2i", 0.3422, 0.3286, 0.2435], ["O", "2i", 0.3707, 0.6695, 0.0639], ["O", "2i", 0.3879, 0.8986, 0.0371], ["O", "2i", 0.4002, 0.4732, 0.0991], ["O", "2i", 0.4141, 0.0947, 0.1432], ["O", "2i", 0.4372, 0.924, 0.2207], ["O", "2i", 0.4868, 0.2962, 0.4124]], "relaxed_in": "r²SCAN", "starting_structure": "a measured one from the Crystallography Open Database"}, "ground_state": {"method": "r²SCAN", "program": "dft", "energy_above_hull_meV_per_atom": 0, "magnetic_order": "none"}, "notes_on_the_results": {"notes": ["The remaining notes are on the crystal's structure and ground state.", "The ground state's band edges weren't searched for again with spin–orbit coupling, so its gap with that may be too wide."]}, "run_times": {"this_property": ["r²SCAN relaxation in a fixed cell for the elastic constants, 13 runs (64 atoms, 30 k-points): from 2.2 min (8 steps) to 4.7 min (10 steps) on 16 vCPUs (Intel Xeon), summing to 40 min."]}}